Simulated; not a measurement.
{"formula": "Bi6ZrO8(PO4)2", "space_group": "C2", "property": "spin–orbit splittings at the band edges", "method": {"name": "r²SCAN with spin–orbit coupling", "program": "dft", "known_error": "In our tests on 11 semiconductors with no atom heavier than tellurium, r²SCAN's split-off energies were typically 5% under the measured ones (in Carrier and Wei, arXiv:cond-mat/0403409), while its gaps are usually too narrow, and its spin splittings have had only one test against measurement (Sakano et al., arXiv:1205.3005)."}, "notes": ["The bands, and so the gap, were made self-consistent with spin–orbit coupling, with no atom moved.", "Coordinates of k are in the reciprocal axes of the conventional cell.", "The remaining notes are on the crystal's structure and ground state.", "With spin–orbit coupling a gap in r²SCAN is usually too narrow, so it needn't be nearer the real one than the gap without."], "values": {"r²SCAN_gap_without_the_coupling_eV": 3.37, "r²SCAN_gap_with_the_coupling_eV": 3.03, "valence_top_at": "Γ", "conduction_bottom_at": "near k = (0.92, 0, −0.5)", "valence_spin_splitting_meV": 0, "valence_spin_splitting_coefficient_α_eV_Å": "under 0.05", "conduction_spin_splitting_meV": 26, "conduction_spin_splitting_coefficient_α_eV_Å": 0.37}, "structure": {"cell": {"a": 15.544, "b": 5.476, "c": 11.421, "beta": 132.69}, "sites": [["Bi", "4c", 0.0088, 0, 0.35], ["Bi", "4c", 0.1649, 0.4969, 0.6778], ["Bi", "4c", 0.1795, 0.5591, 0.0169], ["Zr", "2a", 0, 0.9924, 0], ["P", "4c", 0.1341, 0.4889, 0.2798], ["O", "2b", 0, 0.2511, 0.5], ["O", "2b", 0, 0.7656, 0.5], ["O", "4c", 0.0508, 0.7039, 0.1678], ["O", "4c", 0.0708, 0.2521, 0.175], ["O", "4c", 0.1402, 0.474, 0.4174], ["O", "4c", 0.1463, 0.7383, 0.8187], ["O", "4c", 0.1473, 0.232, 0.8144], ["O", "4c", 0.153, 0.9319, 0.0577], ["O", "4c", 0.2501, 0.5139, 0.3198]], "relaxed_in": "r²SCAN", "starting_structure": "a guess, made by putting other elements into another crystal's structure, and relaxing or resizing it with learned potentials"}, "ground_state": {"method": "r²SCAN", "program": "dft", "energy_above_hull_meV_per_atom": 0, "magnetic_order": "none"}, "notes_on_the_results": {"notes": ["Without the coupling, neither edge is a threefold level that lies clear of the other bands, so no split-off energy is given.", "Spins at the valence edge: the band's two branches lie within 1 meV of each other. Near Γ they have no splitting that is linear in k, or one with a coefficient under 0.05 eV Å. The fit gives about 0.042, which is too small to be resolved here.", "Spins at the conduction edge: the band's two branches lie 26 meV apart. The edge lies 0.046 Å⁻¹ from the zone-boundary point k = (1, 0, −0.5), where time reversal makes them meet, and 7.5 meV lower than the band there. Near that point they part by 2αk, with a linear coefficient α of 0.37 eV Å roughly along [1 0 2] and 0.14 across it. The spins point towards the point or away from it, in a radial pattern, one way where k lies roughly along [1 0 1] and the other way where it lies across that. Their component along any one axis makes up at most 73% of their squared length, with each direction of k weighted by its splitting squared. Rashba's pattern makes up 8% of the spins' squared length, with the same weights.", "The remaining notes are on the crystal's structure and ground state.", "Without spin–orbit coupling, a wide gap in r²SCAN of an oxide of Bi is typically within about 10% of the measured edge of absorption."]}, "run_times": {"this_property": ["r²SCAN+SOC single point with band energies (25 atoms, 24 k-points, with a search for the band edges over many further k-points): 2.3 min on 16 vCPUs (AMD EPYC)."]}}